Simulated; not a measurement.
{"what": "Decomposition of CH3C(CH2)OH in the gas", "formula": "C3H6O", "about": "The first step by which one uncharged molecule falls into two, in the gas, which competes with atomic layer deposition. Routes of several steps, chains of radicals, reactions between molecules and those on surfaces weren't searched, and any of them can be far faster. The molecule is a precursor, a co-reactant or a possible by-product of a cycle that deposits a conductor, and may never have been made. Formulas show which atoms are joined, and no multiple bonds.", "method": {"program": "The DFT code, in Gaussian basis sets, with all electrons and scalar relativity (X2C), but for the values that are marked as in plane waves.", "search": "The learned potential OrbMol-v2 searched each species' shapes, conformers and spins. It also ranked the breaking of every bond outside a ring, and the usual eliminations, in which an atom or group moves through a ring of up to six to another that then leaves. It sought the saddles of up to six with low products. DFT followed the loss of each ligand from a metal, and what the potential found likeliest of the rest. Retro-ene steps, those that break two bonds of a ring, and most within one alkyl group weren't searched.", "structures": "The lowest few forms of each low spin, and the saddles, were relaxed in PBE0-D3(BJ), which also gave the harmonic vibrations. That used x2c-TZVPPall on C and H, and the energies' basis on other atoms.", "energies": "Single points on those structures, each with a search for lower electronic states, in x2c-TZVPPall (quadruple zeta from K on) with added diffuse functions, and with no counterpoise correction. Open shells are unrestricted, and so is a singlet where that lowers it. Each species has the spin that is lowest in ωB97M-V, which is the main method, and a saddle has the molecule's. ωB97M(2) is a double hybrid, which can fail badly for a partly filled d shell.", "CCSD(T)": "On restricted Hartree–Fock orbitals, in x2c-TZVPPall, plus MP2's change on going to x2c-QZVPPall with added diffuse functions. Hf to Hg instead have cc-pwCVTZ-PP and cc-pwCVQZ-PP, with core potentials. The valence is correlated, with any shells just under it. It isn't extrapolated to a complete basis.", "plane_waves": "Four functionals that are used on metals' surfaces are shown for comparison, and enter no rate. They are PAW single points on the same structures and spins, with 10 Å or more between periodic images, and cutoffs centred on 510 or 570 eV. RPBE has no dispersion, and optB88-vdW is close kin to rev-vdW-DF2, so their agreement shows little.", "thermal_terms": "An ideal gas of rigid rotors with unscaled harmonic vibrations, in one conformer. The entropy of modes under about 100 cm⁻¹ is damped by Grimme's formula. All the methods share these terms, and the spin–orbit shift.", "charges_and_bond_orders": "Intrinsic charges come from the DFT code's own form of intrinsic atomic orbitals, and bond orders are Wiberg–Mayer indices in similar orbitals.", "rates": "A channel with a saddle has transition-state theory's rate, with no tunnelling. One without is a rough ceiling, as no path was calculated: the equilibrium constant, times the rate at which its products would rejoin at every collision of hard spheres 5 Å across. That ceiling and kT/h cap every channel. A barrier to rejoining, a change of spin or the need to line up can make the real rate lower by powers of ten. Each is then slowed to 100 Pa of N2 by Lindemann and Hinshelwood's formula, with strong collisions and harmonic states. They're forward rates alone, and an error of 10 kJ/mol changes one 8-fold at 300 °C. The shared entropies' error can be tenfold too, and isn't in the spread."}, "check_against_measurements": "On 36 measured main-group bond enthalpies (nearly all to H, halogens or alkyls, and none of them to Ga or In), ωB97M-V is off by a mean of 10 kJ/mol (3.1%), and passes the marks that were set beforehand. A check on 9 measured activation energies (of β-hydride elimination from alkyls of B, Al and Ga, and of the decay of SiH4, Si2H6 and GeH4) missed its marks, as only 5 gave a saddle in PBE0. With ωB97M-V added for such saddles, 9 of the same cases give one, and ωB97M-V is off by a mean of 10 kJ/mol (6.3%), and most on Si2H6, whose saddle lies under its products. Its changes between like molecules are 83% off, and too few are clear for a verdict. Against 5 measured rates of silanes' and aluminium alkyls' eliminations at high pressure, the rates were off by a mean factor of 18.1 in ωB97M-V, 19.8 in PBE0-D3(BJ) and 86.0 in r²SCAN-D4. As free-energy barriers, in ωB97M-V, 8 differences between them of over 0.2 eV (0.68 on average) were 29% off, and 100% had the right sign. So ωB97M-V missed our pass mark (tenfold, with differences under 50% off and 85% right in sign). No transition metal's rate was checked, nor the slowing at low pressure.", "searched": {"starts_of_the_molecule": 32, "channels_ranked_by_the_learned_potential": 8, "saddles_sought": 2, "saddles_that_it_found": 2}, "doubts": ["A molecule with a ring or a multiple bond often falls apart fastest by a shift of hydrogen, a retro-ene step or its ring's opening, which the total lacks."], "channels": [{"reaction": "CH3C(CH2)OH → CH3C(CH2)O + H", "how": "a covalent bond breaks", "products_less_the_molecule": {"enthalpy_at_298_K_kJ_per_mol": {"ωB97M-V": 352.7, "PBE0-D3(BJ)": 339.2, "r²SCAN-D4": 331.2, "ωB97M(2)": 353.7, "CCSD(T)": 354.6}, "agreement": "They agree on its sign, and span 23 kJ/mol, or 7% of ωB97M-V's.", "the_same_in_plane_waves": {"rev-vdW-DF2": 348.2, "r²SCAN+rVV10": 331.0, "optB88-vdW": 341.1, "RPBE": 320.1}, "PBE0-D3(BJ)_entropy_at_298_K_and_1_bar_J_per_mol_K": 125}, "ceiling_on_the_forward_rate_at_300_°C": {"log10_per_s_in_100_Pa_of_N2": {"ωB97M-V": -15.0, "PBE0-D3(BJ)": -13.8, "r²SCAN-D4": -13.1, "ωB97M(2)": -15.1, "CCSD(T)": -15.2}, "in_ωB97M-V": {"at_high_pressure": {"log10_per_s": -15.0, "Arrhenius_energy_kJ_per_mol": 353, "log10_of_the_prefactor_per_s": 17.1}, "log10_of_the_share_of_10_Pa_of_this_reactant_that_this_step_alone_would_split_at_equilibrium": -10.8}}}, {"reaction": "CH3C(CH2)OH → CH3CCH + H2O", "how": "H moves from C to O through a ring of 4 atoms, and the bond between that O and C breaks", "products_less_the_molecule": {"enthalpy_at_298_K_kJ_per_mol": {"ωB97M-V": 123.0, "PBE0-D3(BJ)": 140.6, "r²SCAN-D4": 137.2, "ωB97M(2)": 117.7, "CCSD(T)": 112.5}, "agreement": "They agree on its sign, and span 28 kJ/mol, or 23% of ωB97M-V's.", "the_same_in_plane_waves": {"rev-vdW-DF2": 131.1, "r²SCAN+rVV10": 140.2, "optB88-vdW": 127.9, "RPBE": 107.4}, "PBE0-D3(BJ)_entropy_at_298_K_and_1_bar_J_per_mol_K": 149}, "saddle": {"notes": "It's the lowest of 16 tries with the learned potential, refined in PBE0-D3(BJ). It was followed downhill to both sides in PBE0-D3(BJ).", "over_the_molecule": {"enthalpy_at_298_K_kJ_per_mol": {"ωB97M-V": 326.3, "PBE0-D3(BJ)": 330.1, "r²SCAN-D4": 321.3, "ωB97M(2)": 330.8, "CCSD(T)": 331.4}, "agreement": "They agree on its sign, and span 10 kJ/mol, or 3% of ωB97M-V's.", "the_same_in_plane_waves": {"rev-vdW-DF2": 306.5, "r²SCAN+rVV10": 321.8, "optB88-vdW": 309.9, "RPBE": 304.7}, "PBE0-D3(BJ)_entropy_at_298_K_and_1_bar_J_per_mol_K": 11}, "in_PBE0-D3(BJ)": {"imaginary_wavenumber_cm⁻¹": 1343, "breaking": [{"bond": "C–H", "length_Å": 1.554, "PBE0_order": 0.32}, {"bond": "C–O", "length_Å": 1.703, "PBE0_order": 0.57}], "forming": [{"bond": "O–H", "length_Å": 1.122, "PBE0_order": 0.48}], "atoms_Å": "C 0.000 0.000 0.000; H 0.098 -1.031 -0.312; H 0.302 1.510 0.214; C -0.923 0.457 0.769; C -2.110 0.296 1.620; H -2.955 0.896 1.274; H -2.406 -0.754 1.592; H -1.901 0.571 2.656; O -0.405 2.076 0.877; H -0.972 2.622 0.318"}}, "forward_rate_at_300_°C": {"log10_per_s_in_100_Pa_of_N2": {"ωB97M-V": -16.1, "PBE0-D3(BJ)": -16.4, "r²SCAN-D4": -15.6, "ωB97M(2)": -16.5, "CCSD(T)": -16.5}, "in_ωB97M-V": {"at_high_pressure": {"log10_per_s": -16.1, "Arrhenius_energy_kJ_per_mol": 332, "log10_of_the_prefactor_per_s": 14.1}, "log10_of_the_share_of_10_Pa_of_this_reactant_that_this_step_alone_would_split_at_equilibrium": -0.1}}}, {"reaction": "CH3C(CH2)OH → CH2CCH2 + H2O", "how": "H moves from C to O through a ring of 4 atoms, and the bond between that O and C breaks", "products_less_the_molecule": {"enthalpy_at_298_K_kJ_per_mol": {"ωB97M-V": 119.5, "PBE0-D3(BJ)": 131.0, "r²SCAN-D4": 124.5, "ωB97M(2)": 123.2, "CCSD(T)": 116.0}, "agreement": "They agree on its sign, and span 15 kJ/mol, or 13% of ωB97M-V's.", "the_same_in_plane_waves": {"rev-vdW-DF2": 116.8, "r²SCAN+rVV10": 127.9, "optB88-vdW": 114.0, "RPBE": 93.4}, "PBE0-D3(BJ)_entropy_at_298_K_and_1_bar_J_per_mol_K": 144}, "saddle": {"notes": "It's the lowest of 24 tries with the learned potential, refined in PBE0-D3(BJ). It was followed downhill to both sides in PBE0-D3(BJ).", "over_the_molecule": {"enthalpy_at_298_K_kJ_per_mol": {"ωB97M-V": 327.6, "PBE0-D3(BJ)": 324.6, "r²SCAN-D4": 314.0, "ωB97M(2)": 334.7, "CCSD(T)": 335.7}, "agreement": "They agree on its sign, and span 22 kJ/mol, or 7% of ωB97M-V's.", "the_same_in_plane_waves": {"rev-vdW-DF2": 297.4, "r²SCAN+rVV10": 314.8, "optB88-vdW": 302.2, "RPBE": 297.8}, "PBE0-D3(BJ)_entropy_at_298_K_and_1_bar_J_per_mol_K": 8}, "in_PBE0-D3(BJ)": {"imaginary_wavenumber_cm⁻¹": 1386, "breaking": [{"bond": "C–H", "length_Å": 1.612, "PBE0_order": 0.29}, {"bond": "C–O", "length_Å": 1.664, "PBE0_order": 0.6}], "forming": [{"bond": "O–H", "length_Å": 1.115, "PBE0_order": 0.5}], "atoms_Å": "C 0.000 0.000 0.000; H 0.520 0.499 -0.804; H 0.140 -1.065 0.131; C -0.844 0.618 0.803; C -1.938 0.538 1.671; H -2.648 -0.263 1.501; H -1.755 0.770 2.719; H -1.765 2.049 1.135; O -0.809 2.270 0.607; H -0.139 2.659 1.186"}}, "forward_rate_at_300_°C": {"log10_per_s_in_100_Pa_of_N2": {"ωB97M-V": -16.3, "PBE0-D3(BJ)": -16.1, "r²SCAN-D4": -15.1, "ωB97M(2)": -17.0, "CCSD(T)": -17.1}, "in_ωB97M-V": {"at_high_pressure": {"log10_per_s": -16.3, "Arrhenius_energy_kJ_per_mol": 334, "log10_of_the_prefactor_per_s": 14.1}, "log10_of_the_share_of_10_Pa_of_this_reactant_that_this_step_alone_would_split_at_equilibrium": -0.1}}}, {"reaction": "CH3C(CH2)OH → CH2C(CH2)OH + H", "how": "a covalent bond breaks", "products_less_the_molecule": {"enthalpy_at_298_K_kJ_per_mol": {"ωB97M-V": 377.6, "PBE0-D3(BJ)": 361.3, "r²SCAN-D4": 353.1, "ωB97M(2)": 381.2, "CCSD(T)": 377.9}, "agreement": "They agree on its sign, and span 28 kJ/mol, or 7% of ωB97M-V's.", "the_same_in_plane_waves": {"rev-vdW-DF2": 369.5, "r²SCAN+rVV10": 353.1, "optB88-vdW": 365.1, "RPBE": 348.4}, "PBE0-D3(BJ)_entropy_at_298_K_and_1_bar_J_per_mol_K": 116}, "ceiling_on_the_forward_rate_at_300_°C": {"log10_per_s_in_100_Pa_of_N2": {"ωB97M-V": -17.6, "PBE0-D3(BJ)": -16.1, "r²SCAN-D4": -15.4, "ωB97M(2)": -17.9, "CCSD(T)": -17.6}, "in_ωB97M-V": {"at_high_pressure": {"log10_per_s": -17.6, "Arrhenius_energy_kJ_per_mol": 381, "log10_of_the_prefactor_per_s": 17.1}, "log10_of_the_share_of_10_Pa_of_this_reactant_that_this_step_alone_would_split_at_equilibrium": -12.1}}}], "these_channels_together": {"conditions": "10 Pa of the vapour in 100 Pa of N2. In ωB97M-V at 300 °C the fastest is CH3C(CH2)OH → CH3C(CH2)O + H, which has only a ceiling. It's for single molecules, with no oligomer counted.", "fastest_of_them_at_300_°C": "the same in every method", "log10_of_the_ceiling_on_the_forward_rate_per_s": {"100 °C": {"ωB97M-V": -31.8, "PBE0-D3(BJ)": -30.3, "r²SCAN-D4": -29.2, "ωB97M(2)": -32.2, "CCSD(T)": -32.3}, "200 °C": {"ωB97M-V": -21.7, "PBE0-D3(BJ)": -20.3, "r²SCAN-D4": -19.4, "ωB97M(2)": -21.9, "CCSD(T)": -22.0}, "300 °C": {"ωB97M-V": -15.0, "PBE0-D3(BJ)": -13.8, "r²SCAN-D4": -13.1, "ωB97M(2)": -15.1, "CCSD(T)": -15.2}, "400 °C": {"ωB97M-V": -10.2, "PBE0-D3(BJ)": -9.2, "r²SCAN-D4": -8.6, "ωB97M(2)": -10.3, "CCSD(T)": -10.4}}, "spread_across_methods_in_powers_of_ten": {"100 °C": 3.1, "200 °C": 2.5, "300 °C": 2.1, "400 °C": 1.8}, "°C_at_which_the_ceiling_on_the_forward_rate_reaches_0.01_per_s": {"ωB97M-V": 690, "PBE0-D3(BJ)": 655, "r²SCAN-D4": 635, "ωB97M(2)": 695, "CCSD(T)": 695}, "°C_at_which_CH3C(CH2)OH → CH3C(CH2)O + H_alone_would_split_1%_of_10_Pa_of_its_reactant_at_equilibrium": {"ωB97M-V": "over 800", "PBE0-D3(BJ)": "over 800", "r²SCAN-D4": "over 800", "ωB97M(2)": "over 800", "CCSD(T)": "over 800"}}, "species": [{"species": "CH3C(CH2)OH", "spin_in_ωB97M-V": "singlet", "in_PBE0-D3(BJ)": {"bond_lengths_Å": {"C–H": [1.08, 1.09], "C–C": [1.33, 1.49], "C–O": [1.36], "O–H": [0.96]}, "dipole_moment_D": 0.49, "highest_filled_level_eV": -6.62, "orbital_gap_eV": 6.4, "zero_point_energy_kJ_per_mol": 223.0, "entropy_at_298_K_J_per_mol_K": 287, "atoms_Å": "C 0.000 0.000 0.000; H 0.723 0.338 -0.733; H 0.051 -1.029 0.321; C -0.925 0.815 0.500; C -1.948 0.435 1.509; H -2.951 0.599 1.110; H -1.843 -0.609 1.794; H -1.848 1.060 2.399; O -1.053 2.122 0.146; H -0.379 2.339 -0.503"}}, {"species": "CH3C(CH2)O", "spin_in_ωB97M-V": "doublet", "in_PBE0-D3(BJ)": {"bond_lengths_Å": {"C–H": [1.08, 1.09], "C–C": [1.44, 1.51], "C–O": [1.23]}, "atoms_Å": "C 0.000 0.000 0.000; H 0.417 -0.828 -0.557; H -0.592 -0.197 0.885; C 0.252 1.335 -0.461; C -0.334 2.481 0.324; H 0.038 2.469 1.351; H -1.422 2.393 0.375; H -0.066 3.423 -0.147; O 0.927 1.526 -1.468"}}, {"species": "H", "spin_in_ωB97M-V": "doublet"}, {"species": "CH2C(CH2)OH", "spin_in_ωB97M-V": "doublet", "in_PBE0-D3(BJ)": {"bond_lengths_Å": {"C–H": [1.08], "C–C": [1.38], "C–O": [1.36], "O–H": [0.96]}, "atoms_Å": "C 0.000 0.000 0.000; H 0.254 0.463 0.942; H 0.292 0.477 -0.922; C -0.694 -1.195 -0.035; C -1.045 -1.833 -1.205; H -0.778 -1.399 -2.157; H -1.589 -2.769 -1.204; O -1.021 -1.727 1.179; H -1.496 -2.549 1.045"}}, {"species": "CH3CCH", "spin_in_ωB97M-V": "singlet", "in_PBE0-D3(BJ)": {"bond_lengths_Å": {"C–H": [1.06, 1.09], "C–C": [1.2, 1.45]}, "atoms_Å": "C 0.000 0.000 0.000; H -0.689 0.793 0.166; C 0.777 -0.894 -0.187; C 1.716 -1.974 -0.413; H 1.793 -2.207 -1.477; H 1.401 -2.880 0.109; H 2.712 -1.706 -0.054"}}, {"species": "H2O", "spin_in_ωB97M-V": "singlet", "in_PBE0-D3(BJ)": {"bond_lengths_Å": {"O–H": [0.96]}, "atoms_Å": "O 0.000 0.000 0.000; H 0.387 0.225 -0.847; H -0.106 -0.952 -0.023"}}, {"species": "CH2CCH2", "spin_in_ωB97M-V": "singlet", "in_PBE0-D3(BJ)": {"bond_lengths_Å": {"C–H": [1.08], "C–C": [1.3]}, "atoms_Å": "C 0.000 0.000 0.000; H -0.101 0.753 0.773; H -0.840 -0.154 -0.668; C 1.090 -0.696 -0.121; C 2.181 -1.391 -0.241; H 2.994 -1.053 -0.872; H 2.307 -2.331 0.285"}}], "relaxed_again_in_plane_waves": {"method": "From the same search, relaxed in rev-vdW-DF2 with the spin held, and with vibrations by finite differences. Its entropy is harmonic, at 1 bar, with softer modes raised to 50 cm⁻¹.", "species": [{"species": "CH3C(CH2)OH", "in_rev-vdW-DF2": {"spin": "singlet", "entropy_at_298_K_J_per_mol_K": 289, "wavenumbers_cm⁻¹_(imaginary_as_negative)": "178 402 434 470 486 697 766 846 951 987 1033 1165 1318 1364 1406 1422 1441 1664 2949 2998 3055 3062 3159 3664"}}]}, "run_times": ["search over shapes, conformers and spins, with the learned potential OrbMol-v2, 6 runs (3 to 10 atoms): 15 to 33 s each on 4 vCPUs (AMD EPYC, Intel Xeon).", "rev-vdW-DF2 relaxations and vibrations in plane waves, in the DFT code (10 atoms): 410 s on 8 vCPUs (AMD EPYC).", "single points in four functionals in plane waves, in the DFT code, 10 runs (1 to 10 atoms): 37 to 142 s each on 8 vCPUs (AMD EPYC).", "PBE0-D3(BJ) relaxations and vibrations, in the DFT code, 7 runs (1 to 10 atoms): 3 to 65 s each on 4 vCPUs (AMD EPYC).", "single points in four functionals, with PBE0's charges and bond orders, in the DFT code, 9 runs (1 to 10 atoms): 4 to 60 s each on 4 vCPUs (AMD EPYC).", "survey of the ways to fall apart, with the learned potential OrbMol-v2 (10 atoms): 44 s on 4 vCPUs (Intel Xeon).", "CCSD(T) in a triple-zeta basis, and MP2 in a quadruple-zeta one, in the DFT code, 5 runs (9 to 10 atoms): 19 to 58 s each on 8 vCPUs (AMD EPYC).", "CCSD(T) in a triple-zeta basis, and MP2 in a quadruple-zeta one, in the DFT code, 4 runs (1 to 7 atoms): 2 to 9 s each on 4 vCPUs (AMD EPYC).", "search for a saddle point, with the learned potential OrbMol-v2, 2 runs (10 atoms): 101 to 125 s each on 4 vCPUs (AMD EPYC).", "PBE0-D3(BJ) saddle search and vibrations, in the DFT code, 2 runs (10 atoms): 105 to 106 s each on 4 vCPUs (AMD EPYC)."]}